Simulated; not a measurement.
{"formula": "CuMnO3", "space_group": "P-1", "property": "relaxed structure and formation energy", "method": {"name": "r²SCAN+U (U = 1.7 eV on Mn)", "program": "dft", "known_error": "On oxides and halides with a U in our tests, it missed measured formation enthalpies by 0.03 eV per atom and volumes by 1% on average. Its competing phases and elements may have used any of our builds. Put on one zero, their energies agreed within 0.13 meV per atom in nine of ten, but about one magnetic run in fifty ended in another state."}, "notes": ["A learned potential took the relaxation's first steps, and DFT finished it. No distortion of lower symmetry was looked for, except any that an order of spins or orbitals brings, so the crystal may be unstable against one.", "The hull is built from a list of measured and predicted phases of these elements, in the same method. Most of those were relaxed by a learned potential and then loosely by DFT, which in a few left the potential's cell as it was.", "The energies of the metals with a U, and of O₂, F₂ and Cl₂, each have a shift that is fitted to measured formation enthalpies.", "A label such as O1 counts that element's sites, in the structure's order.", "The formation energy is relative to fcc Cu, Mn's fitted energy and O₂'s fitted energy.", "r²SCAN binds monovalent Cu in oxides too weakly against divalent Cu and the metal, by about 0.1 eV for each Cu atom in our test against measurement. So it makes Cu₂O unstable against CuO and Cu, though the real one is stable.", "r²SCAN+U can choose the wrong magnetic order, or give one to a crystal that really has none."], "caution": "Some of these results are doubtful; see the notes after them.", "structure": {"cell": {"a": 4.806, "b": 4.93, "c": 5.175, "alpha": 65.58, "beta": 88.4, "gamma": 62.39}, "sites": [["Cu", "2i", 0.141, 0.2243, 0.4364], ["Mn", "2i", 0.3421, 0.8131, 0.0248], ["O", "2i", 0.0477, 0.002, 0.2417], ["O", "2i", 0.2947, 0.255, 0.7754], ["O", "2i", 0.4185, 0.3628, 0.2213]], "relaxed_in": "r²SCAN+U (U = 1.7 eV on Mn)", "before_relaxation": {"source": "a calculated one from the Materials Project", "space_group": "R-3", "cell": {"a": 5.033, "c": 13.743}, "sites": [["Cu", "6c", 0, 0, 0.143], ["Mn", "6c", 0, 0, 0.3447], ["O", "18f", 0.0144, 0.3124, 0.254]]}}, "values": {"formation_energy_eV_per_atom": -1.429, "energy_above_hull_meV_per_atom": 11, "band_gap_eV": 0.16, "gap_is_direct": false, "least_direct_gap_eV": 0.31, "density_g_per_cm3": 5.71, "volume_Å3_per_atom": 9.69, "magnetic_order": "ferrimagnetic", "kind_of_order_is_decided_in_this_method": true, "net_moment_μB_per_formula_unit": 2.0, "dimensions_of_bonding": 3, "is_polar": false, "nearest_neighbours_Å": {"Mn–O": 1.87, "Cu–O": 1.9}, "neighbours": {"Cu": "6 O (5 at 1.90 to 2.24 and 1 at 2.51 Å), 1 Mn at 2.75 Å and 1 Cu at 2.77 Å [CuO₆ octahedron, uneven bonds, angles 71 to 103°]", "Mn": "6 O at 1.87 to 1.94 Å [MnO₆ octahedron, angles 81 to 98°]", "O1": "2 Mn at 1.92 and 1.94 Å and 2 Cu at 1.95 and 2.04 Å", "O2": "2 Mn at 1.87 and 1.92 Å and 2 Cu at 2.01 and 2.24 Å", "O3": "2 Mn at 1.87 and 1.90 Å and 2 Cu at 1.90 and 2.51 Å"}, "shortest_distances_of_other_pairs_Å": {"Mn–Mn": 2.82}, "lowest_mixture_of_other_formulas": [{"formula": "MnO2", "space_group": "P4_2/mnm", "share_of_atoms": 0.6, "formation_energy_eV_per_atom": -1.836, "structure_is_from": "the Materials Project"}, {"formula": "CuO", "space_group": "C2/c", "share_of_atoms": 0.4, "formation_energy_eV_per_atom": -0.845, "structure_is_from": "the Materials Project"}], "energy_above_that_mixture_meV_per_atom": 11}, "notes_on_the_results": {"notes": ["The crystal's relaxation began in space group R-3 with 10 atoms in the primitive cell, and didn't keep that symmetry.", "Through its 6 O, Cu shares a face with 1 Mn, edges with 3 Cu, and corners with 9 Mn. Through its 6 O, Mn shares a face with 1 Cu, edges with 3 Mn, and corners with 9 Cu.", "Another structure of this formula, one from the Materials Project in space group R-3, lies 22 meV per atom above the crystal.", "The gap depends on the magnetic order: on the k-points of the final runs in r²SCAN+U, an order with opposed spins at +17.7 meV per Cu or Mn atom has a gap about 0.5 eV wider than the given order's.", "Occupations of the d shells' natural orbitals, out of 1 for each spin, with U = 1.7 eV on Mn: Mn, majority 0.99 × 3, 0.51, 0.49 and minority 0.32, 0.31, 0.14, 0.13, 0.12.", "The electrons with a U may settle in several states, and this is the lowest that a search found in this cell.", "The band gap is indirect, from the zone-boundary point k = (0, 0.5, 0.5) to the zone-boundary point k = (0, 0.5, 0). Both edges of the gap belong to the majority spin. The least direct gap within one spin lies at the zone-boundary point k = (0, 0.5, 0). Here k is in the reciprocal axes of the conventional cell.", "The crystal has moments on Cu, which has no U, and in our tests on such compounds so narrow a gap in r²SCAN+U was typically a seventh of HSE06's."]}, "run_times": {"relaxation_and_ground_state": ["The learned potential PET-OMat, first guess at the structure, which DFT may not use (10 atoms): 9 s on 4 vCPUs (Intel Xeon).", "r²SCAN+U single point, 35 runs: from 8 s to 59 s (both of those: 10 atoms, 98 k-points, spin-polarised) on 4 vCPUs (AMD EPYC), summing to 10 min.", "r²SCAN+U single point, 47 runs (spin-polarised): from 6 s (20 atoms, 108 k-points, light settings) to 50 s (20 atoms, 210 k-points) on 16 vCPUs, summing to 12 min.", "r²SCAN+U search for the lowest filling of the orbitals, 3 runs (spin-polarised, light settings): from 12 s to 28 s (both of those: 10 atoms, 3×3×3 k-mesh) on 4 vCPUs (AMD EPYC), summing to 61 s.", "r²SCAN+U single point, 3 runs (10 atoms, 98 k-points, spin-polarised): 63 to 82 s each on 4 vCPUs (AMD EPYC), summing to 3.7 min.", "r²SCAN+U relaxation, 16 runs (spin-polarised): from 12 s (10 atoms, 180 k-points, 2 steps) to 78 s (20 atoms, 200 k-points, 13 steps) on 16 vCPUs (AMD EPYC), summing to 9.8 min.", "r²SCAN+U single point with band energies, 3 runs (10 atoms, 432 k-points, spin-polarised): from 14 s (bands at 68 k-points) to 29 s (bands at 658 k-points) on 16 vCPUs, summing to 62 s.", "Together these used 7.0 vCPU-hours."]}}